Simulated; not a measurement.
{"formula": "Mg2Pt3O8", "space_group": "C2/m", "property": "point defect", "of": {"defect": "interstitial H"}, "method": {"name": "DD-RSH-CAM supercell at one k-point, with the atoms held where r²SCAN left them after a search in PBEsol, and corrected for its size", "program": "VASP 6.6.1, with our DFT code for the band gap and the permittivities, and pydefect 0.10.1 for the correction"}, "notes": ["Charges from +1 to −1 were calculated, in a supercell of 78 atoms whose images lie 9.6 Å apart. There, at one mean-value k-point, away from Γ, VASP relaxed twelve defect structures with PBEsol, and then, with r²SCAN, the best at each charge that the defect held. A relaxation stops, often at its first step in the second functional, once it is predicted to gain under 4 meV more in the first or 8 meV in the second, and that gain is counted. One that runs out of steps may have up to 50 meV left. The size correction (after Kumagai and Oba) uses a static permittivity of 7.3 to 10.3 by axis.", "Only its likeliest places were calculated, so a lower one may have been missed. Only the nearest neighbours are listed, so longer bonds may be left out.", "The remaining notes are on the crystal's structure and ground state.", "In our tests on compounds of Rh, Ir, Pd, Pt or Au with oxygen or a halogen, the gap in r²SCAN was typically 30 to 50% narrower than HSE06's, which may itself be too wide."], "caution": "Some of these results are doubtful; see the notes after them.", "structure": {"cell": {"a": 9.634, "b": 6.03, "c": 5.297, "beta": 100.75}, "sites": [["Mg", "4i", 0.2976, 0, 0.9202], ["Pt", "2a", 0, 0, 0], ["Pt", "4h", 0, 0.2516, 0.5], ["O", "4i", 0.1046, 0, 0.3645], ["O", "4i", 0.3961, 0, 0.6274], ["O", "8j", 0.1224, 0.2276, 0.8574]], "relaxed_in": "r²SCAN", "starting_structure": "a calculated one from the Alexandria database"}, "values": {"host_band_gap_eV": 4.13, "stable_charges": [1, 0, -1], "transition_levels": [{"charges": "+1/0", "above_valence_band_eV": 2.53, "below_conduction_band_eV": 1.6}, {"charges": "0/-1", "above_valence_band_eV": 3.37, "below_conduction_band_eV": 0.76}]}, "ground_state": {"method": "r²SCAN", "program": "our DFT code", "energy_above_hull_meV_per_atom": 35, "magnetic_order": "none"}, "notes_on_the_results": {"notes": ["VASP then ran DD-RSH-CAM on three of the defect's structures and on the perfect cell, with the atoms held. Those are the states that were stable in r²SCAN or might become so, and the hybrid hasn't tested any other charge. The valence-band top is the perfect cell's highest level, moved by r²SCAN's step from its k-point to the true top, and the gap of 4.1 eV is DD-RSH-CAM's by our DFT code. These values leave out spin–orbit coupling, which widens the ground state's gap by 0.04 eV. DD-RSH-CAM's share of exact exchange falls from 100% at short range to 18% at long range, which is the inverse of the crystal's electronic permittivity, and is half way between at 0.3 Å. Where a band edge is made of d levels whose shell isn't full, DD-RSH-CAM's gap can be far too wide: by 1 to 3 eV in the monoxides from MnO to NiO (Liu et al., 2020, J. Phys.: Condens. Matter 32, 015502). In our tests it is 0.7 eV too wide in TiO₂, whose shell is empty, and in LiCoO₂, whose cobalt has no moment, it is 6.5 eV where HSE06 gives 4.2.", "As the Fermi level rises through the gap, the defect's charge goes from +1 to 0, then −1. (+1/0) lies 2.53 eV above the valence-band top and 1.60 eV below the conduction-band bottom. (0/−1) lies 3.37 eV above the valence-band top and 0.76 eV below the conduction-band bottom.", "Counting from the valence-band top, the study from r²SCAN's energies, in HSE06's gap of 3.0 eV, has (+1/0) at 2.01 eV; (0/−1) at 2.43 eV. That puts (+1/0) 1.03 eV and (0/−1) 0.61 eV below HSE06's conduction-band bottom.", "At a charge of +1, it has 1 O at 1.04 Å. At a charge of 0, with one unpaired electron and 62% of the atoms' spin on one Pt, it has 1 O at 1.00 Å. At a charge of −1, it has 1 O at 1.09 Å.", "In the study in r²SCAN, the last electron at a charge of −1 is bound hardly more deeply, if at all, than one that traps itself in the perfect crystal, which gains 0.55 eV with its self-interaction avoided. So it may belong or pass to the host, and that charge may not be stable.", "The remaining notes are on the crystal's structure and ground state.", "Another structure of this formula, one built by analogy with a form of Ca₂Pt₃O₈, in space group R-3m, lies 8 meV per atom below the crystal."], "on_the_method": {"known_error": "This sort of defect wasn't checked systematically, but donors' levels deeper than 0.1 eV were 0.4 eV from measured ones on average, and anion vacancies' 0.2 eV."}}, "run_times": {"this_property": ["Our DFT code, r²SCAN DFPT permittivity and Born charges with their ground state (13 atoms, 5×5×5 k-mesh, further k-points of its own for the field's response): 16 s on 16 vCPUs (AMD EPYC).", "Our DFT code, RPA@r²SCAN dielectric matrix at one q-point with its ground state (13 atoms, 4 k-points, 631 empty bands, 150 eV screening cutoff): 9 s on 16 vCPUs (Intel Xeon).", "Our DFT code, DD-RSH-CAM single point (13 atoms, 75 k-points): 56 s on 16 vCPUs (Intel Xeon).", "Our DFT code, DD-RSH-CAM's screened stand-in single point with band energies (13 atoms, 75 k-points, bands at 6 k-points): 2.2 min on 16 vCPUs (Intel Xeon).", "Our DFT code, r²SCAN single point (13 atoms, 72 k-points): 11 s on 4 vCPUs (Intel Xeon).", "Our DFT code, HSE06 single point with band energies (13 atoms, 75 k-points, bands at 6 k-points): 98 s on 16 vCPUs (Intel Xeon).", "Our DFT code, r²SCAN single point with band energies (13 atoms, 135 k-points, bands at 4 k-points): 14 s on 4 vCPUs (Intel Xeon).", "Our DFT code, r²SCAN DFPT Γ-point phonons, permittivity and Born charges with their ground state (13 atoms, 5×5×5 k-mesh, further k-points of its own for the field's response): 51 s on 16 vCPUs (AMD EPYC).", "pydefect, finite-size charge corrections, 14 runs: 2 to 3 s each on 4 vCPUs, summing to 29 s.", "Its runs, timed or not, include those on the perfect crystal, and the semilocal search for the defect's structures."]}}